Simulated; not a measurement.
{"formula": "Sr4N2ClF", "space_group": "R-3m", "property": "refractive index and optical absorption", "method": {"name": "r²SCAN by independent particles, moved to HSE06's gap, without excitons, local fields, phonons or spin–orbit coupling", "program": "dft", "known_error": "In our tests on 54 crystals with direct gaps over 1.2 eV, it missed the refractive index measured below the gap by 3% on average, while Abbe numbers were about a quarter too high, and absorption near the edge was often only half the measured."}, "notes": ["The onsets share the error of HSE06's gap. In our tests on 150 semiconductors to which it gave 1 to 4 eV, HSE06 missed the measured gap by 0.3 eV on average, and was up to about 1 eV too narrow in ionic ones.", "Coordinates of k are in the reciprocal axes of the conventional cell.", "The remaining notes are on the crystal's structure and ground state.", "The gap in r²SCAN is typically 20 to 30% too narrow, by our tests."], "structure": {"cell": {"a": 3.831, "c": 39.414}, "sites": [["Sr", "6c", 0, 0, 0.1244], ["Sr", "6c", 0, 0, 0.3891], ["N", "6c", 0, 0, 0.2433], ["Cl", "3a", 0, 0, 0], ["F", "3b", 0, 0, 0.5]], "relaxed_in": "r²SCAN", "starting_structure": "a calculated one, made by putting other elements into a structure from the Materials Project or the Crystallography Open Database and relaxing it with the learned potential PET-OMat"}, "values": {"refractive_index_at_long_wavelengths": 2.06, "electronic_permittivity": 4.24, "refractive_index_at_589_nm": 2.18, "refractive_index_at_589_nm_by_polarisation": {"across c": 2.18, "along c": 2.19}, "birefringence_at_long_wavelengths": 0.015, "birefringence_at_589_nm": 0.006, "abbe_number": 9.2, "onset_of_direct_absorption_at_1_per_μm_eV": 2.88, "onset_above_band_gap_eV": 0.16, "onset_of_direct_absorption_at_10_per_μm_eV": 3.17, "direct_absorption_at_589_nm_per_μm": 0, "efficiency_of_an_ideal_solar_cell_0.5_μm_thick_by_direct_absorption_percent": 5.7}, "ground_state": {"method": "r²SCAN", "program": "dft", "energy_above_hull_meV_per_atom": 4, "magnetic_order": "none"}, "notes_on_the_results": {"notes": ["Every transition is moved up by 0.64 eV, which makes the least direct gap 2.86 eV, as in HSE06. The band gap in HSE06 is 2.73 eV, and without phonons nothing is absorbed between the two.", "The transition across r²SCAN's least direct gap, at the zone-boundary point k = (0, 0.5, 1), is weak: its Kane energy 2|p|²/m is 0.34 eV, as a mean over polarisations (0.51 across c and 0.00 along c). No transition at that point up to 3.0 eV higher has a mean Kane energy of 1 eV.", "The polarisations' onsets lie close together: their spread, from where one reaches 1 per μm to where all do, is 0.05 eV.", "Up to 10 eV, the mean ε₂, smoothed by 0.1 eV, has peaks of 4.2 at 5.2 eV, 3.4 at 6.1 eV, 3.1 at 7.3 eV and 3.9 at 8.8 eV.", "Sunlight (AM1.5G) offers 3.8 mA/cm² above the band gap of 2.73 eV, of which a film 500 nm thick on a mirror, with no reflection at its front, absorbs 2.6 by direct transitions. With only the radiative loss of a perfect absorber with that gap, a film's efficiency would be 5.7%."]}, "run_times": {"this_property": ["HSE06 single point with band energies (8 atoms, 64 k-points, bands at 2 k-points): 8 s on 16 vCPUs (Intel Xeon).", "r²SCAN single point with independent-particle optics (8 atoms, 121 k-points, 85 bands, k·p interpolation between the k-points): 20 s on 4 vCPUs (Intel Xeon).", "r²SCAN single point with independent-particle optics (8 atoms, 121 k-points, 1 k-point for the optics, 34 empty bands): 7 s on 4 vCPUs (Intel Xeon).", "Together these used 3.9 vCPU-minutes."]}}